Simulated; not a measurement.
{"formula": "NO3Br", "space_group": "P2_12_12_1", "property": "relaxed structure and formation energy", "method": {"name": "r²SCAN+rVV10", "program": "dft", "known_error": "On crystals of molecules or chains in our tests, it missed measured formation enthalpies by 0.07 eV per atom and volumes by 3% on average. Its competing phases and elements may have used one too. Put on one zero, their energies agreed within 0.13 meV per atom in nine of ten, but about one magnetic run in fifty ended in another state."}, "notes": ["A learned potential took the relaxation's first steps, and DFT finished it. No distortion of lower symmetry was looked for, except any that an order of spins or orbitals brings, so the crystal may be unstable against one.", "The hull is built from a list of measured and predicted phases of these elements, in the same method. Most of those were relaxed by a learned potential and then loosely by DFT, which in a few left the potential's cell as it was.", "A label such as O1 counts that element's sites, in the structure's order.", "Our list of phases has no other structure of this formula, so none was compared.", "The gap in r²SCAN+rVV10 is typically 20 to 30% too narrow, by our tests."], "values": {"formation_energy_eV_per_atom": -0.114, "energy_above_hull_meV_per_atom": 40, "cohesive_energy_eV_per_atom": 3.08, "band_gap_eV": 2.49, "gap_is_direct": false, "least_direct_gap_eV": 2.5, "density_g_per_cm3": 3.09, "volume_Å3_per_atom": 15.25, "magnetic_order": "none", "dimensions_of_bonding": 1, "is_polar": false, "nearest_neighbours_Å": {"N–O": 1.19, "Br–O": 1.94}, "neighbours": {"N": "3 O (1 at 1.19, 1 at 1.25 and 1 at 1.34 Å)", "Br": "2 O at 1.94 and 2.25 Å (178° apart)", "O1": "1 N at 1.25 Å and 1 Br at 2.25 Å (N–O–Br 115°)", "O2": "1 N at 1.34 Å and 1 Br at 1.94 Å (N–O–Br 115°)", "O3": "1 N at 1.19 Å"}, "lowest_mixture_of_other_formulas": [{"formula": "N2O4", "space_group": "Im-3", "share_of_atoms": 0.6, "formation_energy_eV_per_atom": -0.233, "structure_is_from": "the Materials Project"}, {"formula": "O2", "space_group": "P4_2/mnm", "share_of_atoms": 0.2, "formation_energy_eV_per_atom": -0.069, "structure_is_from": "the Materials Project"}, {"formula": "Br2", "share_of_atoms": 0.2}], "energy_above_that_mixture_meV_per_atom": 40}, "structure": {"cell": {"a": 4.078, "b": 6.507, "c": 11.492}, "sites": [["N", "4a", 0.1722, 0.0131, 0.4719], ["Br", "4a", 0.2394, 0.0202, 0.2308], ["O", "4a", 0.0287, 0.0745, 0.5618], ["O", "4a", 0.0319, 0.0945, 0.3768], ["O", "4a", 0.0988, 0.1008, 0.9669]], "relaxed_in": "r²SCAN+rVV10", "before_relaxation": {"source": "a calculated one from the Materials Project", "space_group": "P2_12_12_1", "cell": {"a": 4.114, "b": 6.774, "c": 11.573}, "sites": [["N", "4a", 0.1834, 0.0156, 0.468], ["Br", "4a", 0.2402, 0.0174, 0.2276], ["O", "4a", 0.0448, 0.0792, 0.5575], ["O", "4a", 0.0471, 0.0965, 0.3728], ["O", "4a", 0.0945, 0.1, 0.9629]]}}, "notes_on_the_results": {"notes": ["The strongest bonds, judged by their lengths, form chains, and the shortest contact between those is O–O at 2.92 Å.", "The formation energy is relative to N₂ molecules, solid Br₂ and O₂ molecules.", "No moments survive from a start with parallel spins.", "The band gap is indirect, from Γ to a point near k = (0.17, 0, 0). At their nearest, the two edges' k-points lie 0.26 Å⁻¹ apart. The least direct gap lies at Γ. Here k is in the reciprocal axes of the conventional cell."]}, "run_times": {"relaxation_and_ground_state": ["r²SCAN+rVV10 single point (20 atoms, 30 k-points, spin-polarised): 26 s on 4 vCPUs (Intel Xeon 6975P-C).", "r²SCAN+rVV10 relaxation, 2 runs (20 atoms, 30 k-points): 9 s (2 steps) and 51 s (16 steps) on 4 vCPUs.", "r²SCAN+rVV10 relaxation (20 atoms, 120 k-points, 2 steps): 3 s on one H100 GPU.", "r²SCAN+rVV10 single point with band energies (20 atoms, 30 k-points, bands at 73 k-points): 15 s on 16 vCPUs (AMD EPYC).", "r²SCAN+rVV10 single point with band energies (20 atoms, 30 k-points, bands at 11 k-points): 13 s on 4 vCPUs (AMD EPYC).", "Together these used 11 vCPU-minutes and 3 s of an H100."]}}